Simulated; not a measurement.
{"formula": "NiInZrTe3", "space_group": "P2_1/m", "property": "band gap", "method": {"name": "HSE06, without phonons or spin–orbit coupling, but for the values that name the coupling", "program": "dft", "known_error": "In our tests HSE06 closed several narrow gaps, of up to 0.3 eV, and an optical one of 0.75 eV. A zero can also be false where the real crystal has a lower symmetry."}, "notes": ["The calculation keeps the crystal's symmetry, so it could miss a gap that needs orbitals or charges to order, or atoms to pair."], "structure": {"cell": {"a": 9.091, "b": 3.933, "c": 9.763, "beta": 111}, "sites": [["Ni", "2e", 0.0897, 0.25, 0.1037], ["In", "2e", 0.2254, 0.25, 0.7442], ["Zr", "2e", 0.7011, 0.25, 0.6753], ["Te", "2e", 0.0877, 0.25, 0.364], ["Te", "2e", 0.5476, 0.25, 0.3468], ["Te", "2e", 0.7908, 0.25, 0.9838]], "relaxed_in": "r²SCAN+rVV10", "starting_structure": "a calculated one from the Alexandria database"}, "values": {"band_gap_eV": 0.0, "band_gap_with_spin_orbit_eV": 0.0}, "ground_state": {"method": "r²SCAN+rVV10", "program": "dft", "energy_above_hull_meV_per_atom": 89, "band_gap_eV": 0.0, "band_gap_with_spin_orbit_eV": 0.0, "magnetic_order": "none"}, "notes_on_the_results": {"notes": ["When HSE06 is made self-consistent with spin–orbit coupling, there is still no gap."]}, "run_times": {"this_property": ["HSE06 single point with band energies (12 atoms, 48 k-points, bands at 10 k-points): 39 s on 16 vCPUs (AMD EPYC).", "HSE06 single point (12 atoms, 48 k-points): 89 s on 16 vCPUs (Intel Xeon).", "r²SCAN+SOC single point with band energies (12 atoms, 84 k-points, with a search for the band edges over many further k-points): 2.1 min on 16 vCPUs (Intel Xeon).", "HSE06+SOC single point with band energies (12 atoms, 48 k-points, bands at 4 k-points): 15 min on 16 vCPUs (Intel Xeon).", "r²SCAN single point (12 atoms, 32 k-points): 20 s on 4 vCPUs (Intel Xeon).", "r²SCAN single point (12 atoms, 280 k-points): 10 s on 16 vCPUs (AMD EPYC).", "r²SCAN single point with band energies (12 atoms, 144 k-points, bands at 216 k-points): 43 s on 16 vCPUs (Intel Xeon).", "Together these used 5.5 vCPU-hours."]}}